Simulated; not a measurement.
{"material": "amorphous Zr₆₂W₃₈", "nominal_atomic_percent": {"W": 38.0, "Zr": 62.0}, "how_its_cells_were_made": "The learned potential PET-MAD-S 1.6 cooled 6 melts of about 100 atoms (starting temperature 2400 to 2700 K) at 19 to 58 K/ps, with its pressure corrected to DFT's, to 45% of their starting temperature, and then to 300 K in a few ps. VASP, in r²SCAN at one k-point, without spin, then relaxed each glass's atoms and volume at 0 K. So fast a quench leaves more disorder than a real glass has, and the composition may really crystallise or unmix.", "cells": 6, "density": {"method": "The volume that VASP's r²SCAN gave after the learned potential's quench.", "known_error": "Against 31 measured amorphous metals it was 3% high on average, and its root-mean-square error in a change was 9%.", "g_per_cm3": 10.3}, "resistivity": {"method": "Calculated by the Kubo–Greenwood formula, in r²SCAN without spin, by our plane-wave PAW DFT code, at 500 eV on a shifted 3×3×3 mesh. The formula's delta function is broadened to a half-width of 0.1 eV at 1/e of its height. The cells' conductivities are averaged over the axes and then over the cells. The structure is VASP's relaxed one, with no thermal motion, so the temperature enters only by the Fermi function. Spin–orbit coupling, localisation beyond the cell, and a real sample's impurities, voids and surfaces are left out.", "known_error": "It narrowly missed our bar on 93 measured amorphous metals with under 40% of Mn, Fe and Co. It was about 10% low on average, and the root-mean-square error of the logarithm was 26% (32% among films), against 53% for one constant. By a split made afterwards, the 71 that are based on transition metals give 21% against 28%, with 83% of clearly different pairs in the right order, where our bar is 85%. All ten that measure over 300 µΩ cm came out at 0.4 to 0.7 of that. Only one of the 93 held nitrogen, and none was a boride or phosphide of an early transition metal.", "numerical_tests": "In tests on other cells, a 4×4×4 mesh moved seven resistivities by −2 to +7%. In PBEsol, 200 atoms moved three glasses' by about 1%, and raised a better conductor's by 19%. Our own sum on VASP's matrix elements agreed within 3% in three cells, in r²SCAN and PBEsol.", "cautions": ["Some of these results are doubtful; see the notes after them."], "at_300_k_microohm_cm": 142.0, "its_standard_error_over_the_cells": 2.0, "by_cell_microohm_cm": {"1": 151.0, "2": 138.0, "3": 142.0, "4": 140.0, "5": 138.0, "6": 143.0}, "at_other_broadenings_microohm_cm": {"0.05 eV": 149.0, "0.2 eV": 138.0, "0.4 eV": 134.0}, "notes_on_the_results": {"cautions": ["In cells 3 and 6, the program found no broadening at which the conductivity is level at 300 K.", "Among the checked alloys that were calculated at 100 to 200 µΩ cm, one constant did as well as this method (22%), so a small difference from another such alloy may not be real."]}}, "thermal_conductivity": {"method": "The electrons' part is from the same Kubo–Greenwood sums, in r²SCAN without spin, by our plane-wave PAW DFT code. The vibrations' part is by the harmonic theory of Allen and Feldman, in r²SCAN without spin, by our plane-wave PAW DFT code. That relaxed the atoms of cells 1 and 2 again, and found the force constants by perturbation theory, at 500 eV and Γ with the levels smeared by 0.2 eV. They were interpolated to 4×4×4 wavevectors, and the theory's delta function was given a standard deviation of 0.44 meV. The structure is frozen at every temperature. Anharmonicity and the long free paths of sound waves are left out.", "known_error": "It failed our check on 17 totals from laboratories, with a root-mean-square error of the logarithm of 44%, against 42% for a guess from one resistivity for all. Without one paper's three Fe–Sn films, whose values are indirect, those are 27 and 39%. By a split made afterwards, the seven non-magnetic ones, all bulk glasses of Zr or Pd, give 9 and 15%, but are too few to judge by. The electrons' part has the resistivity's error. In five non-magnetic glasses the vibrations' part was 0.4 to 0.8 of what the measured total leaves after the Wiedemann–Franz law. Only room temperature was compared.", "total_at_300_k_w_per_m_k": 5.73, "electrons_part_at_300_k_w_per_m_k": 5.19, "their_lorenz_number_v2_per_k2": 2.45e-08, "vibrations_part_at_300_k_w_per_m_k": 0.54, "total_by_temperature_w_per_m_k": {"100 K": 2.17, "150 K": 3.08, "200 K": 3.97, "250 K": 4.85, "300 K": 5.73, "400 K": 7.5, "500 K": 9.3, "600 K": 11.1}}, "thermopower": {"method": "The same Kubo–Greenwood sums, in r²SCAN without spin, by our plane-wave PAW DFT code.", "known_error": "It isn't converged in the mesh or the broadening, and halving or doubling that flipped its sign in about a third of 270 alloys. In three papers' nine glasses, eight of them based on Ca or Ga, its sign was right, and its root-mean-square error was 4 µV/K, against 6 for guessing zero. It didn't follow their changes with composition.", "at_300_k_microvolt_per_k": 4.5, "its_standard_error_over_the_cells": 0.6, "at_other_broadenings_microvolt_per_k": {"0.05 eV": 6.3, "0.2 eV": 2.6}}, "density_of_states": {"method": "Our sums over the same levels, in r²SCAN without spin, by our plane-wave PAW DFT code, each broadened by exp(−x²/s²) with s = 0.15 eV, and counting both spins.", "known_error": "It wasn't checked against measurements. A measured Sommerfeld coefficient is larger than the bare one, by the electrons' coupling to vibrations and spins.", "at_the_fermi_level_per_ev_and_atom": 0.97, "bare_sommerfeld_coefficient_mj_per_k2_and_mole_of_atoms": 2.3, "by_depth_below_the_fermi_level_per_ev_and_atom": {"0.5 eV": 1.19, "1 eV": 1.3, "1.5 eV": 1.31, "2 eV": 1.16, "2.5 eV": 0.91, "3 eV": 0.94, "3.5 eV": 0.88, "4 eV": 0.55, "4.5 eV": 0.28, "5 eV": 0.17, "5.5 eV": 0.13, "6 eV": 0.09, "6.5 eV": 0.06, "7 eV": 0.06, "7.5 eV": 0.0, "8 eV": 0.0}}, "thermodynamics": {"method": "Our harmonic sums over the modes of cells 1 and 2, in r²SCAN without spin, by our plane-wave PAW DFT code, at constant volume and with no part for electrons or spins.", "known_error": "They weren't checked against measurements. They leave out anharmonicity, expansion, the glass transition and the configurational entropy.", "heat_capacity_j_per_g_k": {"100 K": 0.145, "150 K": 0.171, "200 K": 0.181, "250 K": 0.187, "300 K": 0.19, "400 K": 0.193, "500 K": 0.195, "600 K": 0.195}, "vibrational_entropy_at_300_k_j_per_k_and_mole_of_atoms": 39.4, "zero_point_energy_mev_per_atom": 24.5}, "notes_on_the_results": {"remarks": ["2 of the 6 melts showed Bragg peaks at first, and ended amorphous only when cooled again, faster."]}, "run_times": ["r²SCAN ground state and Kubo–Greenwood sums in our DFT code, 6 runs (100 atoms): 368 to 426 s each on 16 vCPUs (AMD EPYC).", "r²SCAN relaxation, perturbation theory and Allen–Feldman sums in our DFT code, 2 runs (100 atoms): 3,762 to 3,863 s each on 16 vCPUs (AMD EPYC)."]}